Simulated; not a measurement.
{"formula": "BaZnB2O5", "space_group": "C2", "property": "Seebeck coefficient against doping and temperature", "of": {"carriers": "holes"}, "method": {"name": "Boltzmann equation at a constant relaxation time, on HSE06's bands with spin–orbit coupling, as our own script fitted them to its levels and r²SCAN's", "program": "The DFT code and BoltzTraP2 26.3.1", "known_error": "In our only tests with gaps over 1 eV in r²SCAN, on three oxides and TiCoSb, whose gaps reach 2.2 eV, it fell short of all 14 measured coefficients, typically by a third."}, "notes": ["BoltzTraP2 interpolated the bands from 354 k-points that symmetry leaves distinct, and misses further points near the edges by about 1 meV.", "Each mass is that of one parabolic band with as many holes and the same conductivity or Seebeck coefficient.", "The values without an axis are for grains of all orientations side by side. In so low a symmetry the axes are the conductivity's principal ones, which are found anew at each doping and temperature.", "While one sign of carrier conducts, the coefficient depends on how the relaxation time changes with energy, and not on its length. The second set of values has scattering in proportion to the density of states, which in doped crystals missed measurements by more, nearly always falling short, and sometimes had the wrong sign.", "Doping only moves the Fermi level in the static crystal's bands, which is crude at 10²¹ per cm³. Phonon drag and polarons are left out, and whether the crystal can be so doped or so heated isn't calculated.", "The remaining notes are on the crystal's structure and ground state.", "The gap in r²SCAN is typically 20 to 30% too narrow, by our tests."], "caution": "Some of these results are doubtful; see the notes after them.", "values": {"net_doping_per_cm3": [1e+18, 1e+19, 1e+20, 1e+21], "seebeck_coefficient_microvolt_per_K": {"300 K": [730, 532, 334, 146], "600 K": [793, 595, 397, 199], "900 K": [817, 618, 420, 220]}, "seebeck_coefficient_with_scattering_by_density_of_states_microvolt_per_K": {"300 K": [683, 485, 290, 112], "600 K": [761, 563, 365, 171], "900 K": [798, 600, 401, 204]}, "seebeck_coefficient_by_axis_microvolt_per_K": {"best conducting": {"300 K": [733, 534, 337, 148], "600 K": [795, 596, 398, 200], "900 K": [816, 617, 419, 218]}, "second": {"300 K": [726, 528, 330, 140], "600 K": [788, 590, 392, 194], "900 K": [814, 616, 417, 218]}, "third": {"300 K": [740, 542, 346, 166], "600 K": [822, 624, 426, 230], "900 K": [845, 647, 448, 248]}}, "conductivity_over_relaxation_time_1e18_per_ohm_m_s": {"300 K": [0.0087, 0.087, 0.87, 8.2], "600 K": [0.0071, 0.071, 0.71, 6.7], "900 K": [0.0057, 0.057, 0.57, 5.4]}, "conductivity_over_relaxation_time_by_axis_1e18_per_ohm_m_s": {"best conducting": {"300 K": [0.014, 0.14, 1.4, 13], "600 K": [0.011, 0.11, 1.1, 11], "900 K": [0.0091, 0.09, 0.9, 8.5]}, "second": {"300 K": [0.011, 0.11, 1.1, 11], "600 K": [0.0089, 0.089, 0.89, 8.3], "900 K": [0.007, 0.07, 0.7, 6.6]}, "third": {"300 K": [0.0012, 0.012, 0.12, 1.1], "600 K": [0.0011, 0.011, 0.11, 1.1], "900 K": [0.001, 0.01, 0.1, 1.0]}}, "fermi_level_below_the_valence_band_top_eV": {"300 K": [-0.16, -0.1, -0.03, 0.04], "600 K": [-0.37, -0.25, -0.13, 0.0], "900 K": [-0.6, -0.42, -0.24, -0.05]}, "conductivity_mass_in_electron_masses": {"300 K": [3.2, 3.2, 3.2, 3.4], "600 K": [4.0, 4.0, 4.0, 4.2], "900 K": [4.9, 4.9, 5.0, 5.2]}, "seebeck_mass_in_electron_masses": {"300 K": [6.3, 6.3, 6.2, 5.9], "600 K": [5.1, 5.1, 5.1, 4.8], "900 K": [4.1, 4.1, 4.1, 3.8]}, "highest_power_factor_over_relaxation_time_1e10_W_per_m_K2_s": {"300 K": 18, "600 K": 26, "900 K": 26}, "doping_at_that_power_factor_per_cm3": {"300 K": 8e+20, "600 K": 1e+21, "900 K": 1e+21}, "seebeck_coefficient_at_that_power_factor_microvolt_per_K": {"300 K": 164, "600 K": 199, "900 K": 220}, "gap_of_these_bands_eV": 5.45}, "structure": {"cell": {"a": 6.281, "b": 9.171, "c": 4.164, "beta": 99}, "sites": [["Ba", "2a", 0, 0, 0], ["Zn", "2b", 0, 0.4027, 0.5], ["B", "4c", 0.1725, 0.6915, 0.3748], ["O", "2b", 0, 0.7593, 0.5], ["O", "4c", 0.1999, 0.2776, 0.7821], ["O", "4c", 0.2122, 0.5465, 0.4103]], "relaxed_in": "r²SCAN", "starting_structure": "a calculated one, made by putting other elements into a structure from the Materials Project or the Crystallography Open Database and relaxing it with the learned potential PET-OMat"}, "ground_state": {"method": "r²SCAN", "program": "dft", "energy_above_hull_meV_per_atom": 9, "magnetic_order": "none"}, "notes_on_the_results": {"notes": ["The bands are r²SCAN's, corrected by a fit to HSE06's own levels at 68 k-points. Near the edges the fit misses a point that is left out of it by about 2 meV, on average.", "The bands have a gap of 5.45 eV, against a gap of 4.16 eV in r²SCAN with spin–orbit coupling.", "Within 0.3 eV of their top, the valence bands have maxima at a point near k = (0.67, 0, −0.3) (2 valleys, in one spin–orbit branch) and at the zone-boundary point k = (0, 1, 0) (one valley, in one spin–orbit branch, 0.01 eV lower). Here k is in the reciprocal axes of the conventional cell. Valleys with a barrier of under 15 meV between them count as one. Where the coupling parts the spins, a valley that is named for a point may lie beside it.", "The highest power factor is sought among the dopings of 10¹⁷ to 10²¹ per cm³ that give the coefficient the carriers' own sign, and leave the Fermi level within 0.5 eV of the gap. At 600 and 900 K it is still rising at one of those limits."]}, "run_times": {"this_property": ["r²SCAN+SOC single point with band energies, 5 runs (9 atoms, 80 k-points): from 9 s (bands at 20 k-points) to 22 s (bands at 226 k-points) on 16 vCPUs (AMD EPYC), summing to 75 s.", "Gaussian-process model of a hybrid's correction to the bands, 3 runs: 1 to 2 s each on 4 vCPUs (AMD EPYC), summing to 5 s.", "HSE06+SOC single point with band energies, 2 runs (9 atoms, 54 k-points, light settings): 54 s (bands at 20 k-points) and 61 s (bands at 28 k-points) on 16 vCPUs (AMD EPYC).", "BoltzTraP2, band interpolation and Boltzmann transport (9 atoms, 10 bands, 354 irreducible k-points): 7 s on 4 vCPUs (AMD EPYC).", "BoltzTraP2, band interpolation and search for valleys (9 atoms, 10 bands, 354 irreducible k-points): 4 s on 4 vCPUs (AMD EPYC).", "Together these used 52 vCPU-minutes."]}}